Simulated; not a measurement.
{"material": "amorphous SiO₂/largely crystalline HfO₂ with an oxide layer of 50% Be and 50% V", "family": "dipole layers between amorphous silica and largely crystalline hafnia", "design": {"dopant": "V", "codopant": "Be", "share": 50}, "added_cations_1e14_per_cm2": {"Be": 3.63, "V": 3.63}, "method": "Learned potentials made this structure. NEP89 quenched the two films, and PET-MAD relaxed them, and then, with every mass set to 25 u, melted the middle of the stack at 5000 K, held it at 3200 K for 4.5 ps, cooled it to 1400 K in 9 ps and then to 100 K, and relaxed it. r²SCAN at 500 eV (PAW, Γ point, dipole correction) then relaxed it for up to 12 steps, towards 0.12 eV/Å. Atoms tagged 0 stayed where the potentials put them, and those tagged 2 moved as one body. The undoped stacks' and crystalline oxides' values were calculated beforehand in the DFT code, with the same PAW files. A threshold shift is the vacuum step of a blank, which is the same stack with a layer of HfO₂, less this stack's.", "check_against_measurements": "This method missed its check: for six elements, differences between mean shifts were 0.32 V off, where 0.25 was allowed and predicting no change gives 0.44. That supports a large change's direction, and not its size. The other quantities are unchecked. No measured shift was compared for Be. No measured shift was compared for V.", "limits": "There is no silicon channel, gate metal or fixed charge, and the layer was put at the interface by hand. The potentials have no explicit long-range electrostatics. PET-MAD's energies favour large dipoles more than r²SCAN's do, so it probably exaggerates differences between layers. The slab's free faces can set its gap. The melt's height is fixed by an assumed volume for each oxide, which the added thickness mostly repeats.", "note": "This is one small glass. Its step scatters from glass to glass by 0.6 to 1.2 V, depending on the layer, so only the mean of many is a prediction. A state's shares are as the DFT code divides it among the atoms, and another division would give other shares.", "zero_of_the_shifts": "The blank only adds HfO₂ to HfO₂, which should shift nothing, yet its vacuum step lies 0.26 ± 0.05 V from that of the stack with no layer, for an unknown cause. So the zero of these shifts is unsure by about that much, and those from the blank were mostly more negative than the measured ones.", "threshold_shift_of_all_cells_V": {"mean": 0.004, "standard_error": 0.084, "cells": 123, "mean_from_the_stack_with_no_layer": 0.261}, "r2SCAN": {"vacuum_step_hafnia_less_silica_eV": -0.461, "slab_gap_eV": 2.042, "highest_filled_state_shares": {"O": 0.95, "Si": 0.0, "Hf": 0.05, "V": 0.0, "Be": 0.0}, "lowest_empty_state_shares": {"O": 0.25, "Si": 0.0, "Hf": 0.03, "V": 0.72, "Be": 0.0}, "threshold_shift_V": -1.165, "largest_force_left_eV_per_angstrom": 0.041, "dopants": {"Be": {"effective_coordination_number": 3.21, "oxygen_bond_angstrom": 1.581, "share_of_its_oxygens_on_Si": 0.38, "share_of_its_oxygens_on_Hf": 0.62}, "V": {"effective_coordination_number": 4.03, "oxygen_bond_angstrom": 1.741, "share_of_its_oxygens_on_Si": 0.19, "share_of_its_oxygens_on_Hf": 0.69}}, "Si_O_Si_bridges": 44, "oxygens_on_one_Si": 8, "O_O_bonds": 0}, "structure_from_the_learned_potentials": {"cell_angstrom": [10.5, 10.5, 29.0], "elements": "O Si O O O O O O O O O O O Si Si Si O O Si Si O O O O Si Si O Si Si O Si O Si O O O O Si O Si Si O O O Si O O O O O Si O O O O O O O Si O Si O Si O O Si Si Si Si O O O O Hf O O O Hf O O O Hf O O Hf O O Hf Hf O O Hf O O O O Hf O O O O Hf Hf O Hf O Hf Hf O Hf O O O Hf O O Hf O O Hf O O O Hf Hf O Hf O O O O Hf Hf O O Hf O O O O O Hf O O V O Be O O O O O Be O V V O O O O Be O O O Be V", "tags": "1001100011101111001100100000111001101100011111010110100111100001110011001211212221112211222111111221212222212112122211212211211122122112211122211111111111111111111111", "positions_angstrom": [[7.852, 10.007, 12.072], [8.002, 7.991, 6.158], [7.133, 3.147, 7.528], [7.832, 6.645, 9.645], [0.858, 6.498, 12.732], [8.863, 3.274, 5.621], [6.727, 7.056, 5.771], [1.797, 2.548, 8.607], [9.104, 7.722, 12.201], [0.618, 9.794, 15.885], [1.108, 3.656, 12.351], [3.029, 1.208, 6.694], [10.485, 10.162, 11.752], [4.907, 1.44, 12.059], [10.181, 3.601, 11.522], [3.1, 7.296, 14.841], [7.755, 9.486, 5.496], [6.931, 1.698, 5.272], [2.747, 3.743, 12.202], [1.996, 7.4, 12.064], [6.109, 5.636, 7.904], [7.339, 0.576, 7.632], [0.059, 2.456, 10.482], [2.779, 5.827, 8.509], [5.842, 5.8, 6.317], [6.678, 1.872, 8.399], [9.803, 2.257, 8.076], [6.895, 0.259, 6.073], [4.167, 9.879, 9.977], [8.894, 5.624, 13.507], [9.815, 6.253, 12.362], [10.271, 7.116, 8.289], [10.006, 3.238, 6.758], [1.262, 8.252, 10.88], [3.414, 2.177, 12.527], [5.298, 10.439, 6.076], [6.988, 4.348, 10.245], [7.285, 2.99, 11.078], [10.113, 4.796, 7.204], [2.876, 5.554, 6.909], [8.895, 7.682, 8.947], [7.317, 1.893, 9.875], [8.659, 3.093, 11.947], [4.888, 0.726, 10.606], [9.144, 9.228, 11.549], [2.674, 10.262, 10.57], [8.03, 8.326, 7.742], [3.127, 4.112, 10.614], [1.516, 6.285, 6.324], [3.102, 6.627, 11.149], [1.12, 9.862, 10.589], [4.183, 9.732, 8.241], [5.999, 2.647, 12.002], [0.881, 2.665, 6.109], [4.234, 6.1, 6.186], [9.17, 8.887, 9.964], [2.822, 7.967, 13.344], [4.809, 8.592, 10.637], [3.462, 5.56, 9.97], [3.01, 3.944, 6.716], [10.464, 6.344, 6.865], [6.355, 4.455, 5.501], [4.367, 0.51, 7.279], [9.901, 5.173, 11.124], [0.588, 0.183, 9.263], [6.572, 5.655, 9.437], [2.219, 2.569, 7.028], [7.271, 3.165, 5.916], [0.445, 1.791, 9.105], [5.067, 6.018, 10.048], [9.401, 7.14, 5.859], [5.075, 1.674, 8.182], [3.953, 2.0, 20.037], [9.111, 10.146, 23.3], [8.551, 1.332, 18.118], [0.341, 2.08, 20.012], [5.611, 8.683, 21.907], [9.196, 6.636, 19.524], [2.111, 0.906, 21.72], [2.112, 3.431, 21.909], [7.362, 0.94, 23.676], [3.83, 8.608, 18.164], [1.952, 6.243, 15.23], [3.697, 9.954, 19.822], [7.36, 7.564, 22.197], [3.86, 6.191, 23.668], [3.484, 4.772, 13.145], [1.975, 4.421, 15.916], [2.112, 10.148, 23.302], [3.862, 8.999, 23.728], [9.109, 0.9, 21.717], [5.527, 0.366, 19.554], [7.284, 10.098, 20.092], [7.579, 6.052, 15.953], [9.351, 8.592, 18.847], [4.96, 6.794, 17.679], [5.644, 5.243, 16.355], [3.862, 0.94, 23.672], [2.112, 8.681, 21.91], [1.865, 7.799, 18.327], [5.612, 6.157, 21.715], [4.046, 3.32, 18.471], [3.861, 2.316, 22.201], [9.111, 3.426, 21.912], [5.611, 4.9, 23.297], [7.358, 3.75, 23.727], [3.86, 7.567, 22.199], [0.336, 3.55, 18.623], [7.36, 8.998, 23.724], [7.144, 6.484, 13.918], [2.704, 10.446, 17.584], [0.362, 3.747, 23.727], [8.731, 4.024, 18.519], [5.612, 10.149, 23.3], [9.113, 8.678, 21.909], [0.358, 6.188, 23.677], [9.108, 10.485, 19.628], [3.878, 7.359, 19.988], [9.115, 6.15, 21.716], [2.166, 0.827, 19.523], [2.106, 6.155, 21.718], [3.862, 3.75, 23.727], [1.808, 4.897, 17.918], [2.053, 6.156, 19.538], [0.361, 7.561, 22.202], [7.36, 3.667, 16.614], [5.45, 6.083, 19.561], [5.645, 6.547, 12.515], [0.362, 8.997, 23.728], [7.361, 6.191, 23.668], [7.661, 0.506, 14.619], [2.111, 4.899, 23.3], [7.36, 2.313, 22.202], [10.302, 4.005, 16.413], [3.731, 4.82, 19.744], [0.362, 2.312, 22.201], [5.611, 3.433, 21.906], [0.454, 7.443, 20.194], [4.523, 6.527, 14.916], [2.138, 2.45, 18.195], [5.614, 0.907, 21.72], [9.111, 4.898, 23.301], [0.359, 0.938, 23.672], [2.75, 0.422, 14.617], [7.417, 2.605, 18.347], [0.667, 10.03, 19.543], [0.578, 8.56, 19.005], [3.954, 4.084, 16.511], [5.506, 9.589, 18.065], [9.435, 6.152, 17.603], [5.302, 0.37, 13.196], [6.04, 4.834, 14.344], [4.923, 7.223, 11.307], [0.279, 5.033, 19.874], [6.896, 10.084, 13.605], [2.184, 10.031, 15.949], [5.889, 4.492, 18.396], [7.274, 6.937, 19.983], [7.288, 2.455, 20.023], [2.022, 2.921, 14.743], [4.798, 5.496, 13.543], [3.204, 8.492, 15.954], [5.724, 1.938, 18.088], [6.913, 8.475, 14.231], [2.677, 1.799, 14.047], [8.76, 4.812, 16.754]]}, "structure_after_r2SCAN": {"cell_angstrom": [10.5, 10.5, 29.0], "elements": "O Si O O O O O O O O O O O Si Si Si O O Si Si O O O O Si Si O Si Si O Si O Si O O O O Si O Si Si O O O Si O O O O O Si O O O O O O O Si O Si O Si O O Si Si Si Si O O O O Hf O O O Hf O O O Hf O O Hf O O Hf Hf O O Hf O O O O Hf O O O O Hf Hf O Hf O Hf Hf O Hf O O O Hf O O Hf O O Hf O O O Hf Hf O Hf O O O O Hf Hf O O Hf O O O O O Hf O O V O Be O O O O O Be O V V O O O O Be O O O Be V", "tags": "1001100011101111001100100000111001101100011111010110100111100001110011001211212221112211222111111221212222212112122211212211211122122112211122211111111111111111111111", "positions_angstrom": [[7.846, 10.072, 12.088], [8.002, 7.991, 6.158], [7.133, 3.147, 7.528], [7.826, 6.65, 9.643], [0.802, 6.479, 12.646], [8.863, 3.274, 5.621], [6.727, 7.056, 5.771], [1.797, 2.548, 8.607], [9.055, 7.747, 12.191], [0.329, 9.876, 15.626], [1.064, 3.7, 12.316], [3.029, 1.208, 6.694], [10.476, 10.157, 11.737], [4.838, 1.502, 12.064], [10.135, 3.613, 11.508], [2.91, 7.443, 14.788], [7.755, 9.486, 5.496], [6.931, 1.698, 5.272], [2.702, 3.827, 12.204], [1.912, 7.423, 11.992], [6.109, 5.636, 7.904], [7.339, 0.576, 7.632], [0.03, 2.463, 10.478], [2.779, 5.827, 8.509], [5.842, 5.8, 6.317], [6.678, 1.872, 8.399], [9.803, 2.257, 8.076], [6.895, 0.259, 6.073], [4.152, 9.908, 9.973], [8.818, 5.656, 13.501], [9.74, 6.262, 12.342], [10.271, 7.116, 8.289], [10.006, 3.238, 6.758], [1.161, 8.224, 10.784], [3.371, 2.272, 12.54], [5.298, 10.439, 6.076], [6.962, 4.361, 10.248], [7.248, 3.001, 11.081], [10.113, 4.796, 7.204], [2.876, 5.554, 6.909], [8.895, 7.682, 8.947], [7.286, 1.901, 9.882], [8.625, 3.087, 11.945], [4.792, 0.796, 10.606], [9.11, 9.258, 11.545], [2.644, 10.199, 10.566], [8.03, 8.326, 7.742], [3.092, 4.161, 10.612], [1.516, 6.285, 6.324], [3.081, 6.715, 11.097], [1.081, 9.844, 10.556], [4.183, 9.732, 8.241], [5.956, 2.683, 11.998], [0.881, 2.665, 6.109], [4.234, 6.1, 6.186], [9.122, 8.905, 9.957], [2.661, 8.079, 13.272], [4.86, 8.65, 10.608], [3.455, 5.598, 9.972], [3.01, 3.944, 6.716], [10.464, 6.344, 6.865], [6.355, 4.455, 5.501], [4.367, 0.51, 7.279], [9.808, 5.174, 11.103], [0.574, 0.192, 9.246], [6.56, 5.669, 9.438], [2.219, 2.569, 7.028], [7.271, 3.165, 5.916], [0.44, 1.8, 9.108], [5.057, 6.047, 10.041], [9.401, 7.14, 5.859], [5.075, 1.674, 8.182], [3.598, 2.297, 19.97], [8.767, 10.47, 23.236], [8.155, 1.536, 18.056], [0.05, 2.402, 19.948], [5.267, 9.006, 21.843], [8.869, 6.94, 19.479], [1.767, 1.229, 21.656], [1.768, 3.755, 21.845], [7.018, 1.264, 23.612], [3.514, 8.878, 18.09], [1.783, 6.361, 15.162], [3.337, 10.259, 19.724], [7.016, 7.888, 22.133], [3.516, 6.514, 23.604], [3.414, 4.908, 13.095], [1.724, 4.562, 15.902], [1.768, 10.472, 23.238], [3.518, 9.322, 23.664], [8.765, 1.224, 21.653], [5.172, 0.666, 19.492], [6.903, 10.343, 20.047], [7.383, 6.275, 15.932], [9.0, 8.862, 18.773], [4.677, 7.079, 17.627], [5.392, 5.494, 16.338], [3.518, 1.264, 23.608], [1.768, 9.005, 21.845], [1.53, 8.11, 18.267], [5.268, 6.481, 21.651], [3.715, 3.646, 18.454], [3.517, 2.639, 22.137], [8.767, 3.75, 21.848], [5.267, 5.223, 23.233], [7.014, 4.074, 23.663], [3.516, 7.89, 22.134], [0.04, 3.872, 18.598], [7.016, 9.322, 23.66], [7.078, 6.581, 13.897], [2.272, 10.691, 17.46], [0.018, 4.071, 23.663], [8.448, 4.219, 18.455], [5.268, 10.473, 23.236], [8.769, 9.001, 21.845], [0.014, 6.512, 23.613], [8.718, 10.73, 19.59], [3.561, 7.676, 19.914], [8.771, 6.474, 21.652], [1.809, 1.117, 19.428], [1.762, 6.478, 21.654], [3.518, 4.073, 23.662], [1.547, 5.188, 17.886], [1.728, 6.474, 19.49], [0.017, 7.884, 22.138], [7.072, 3.897, 16.594], [5.134, 6.382, 19.515], [5.581, 6.652, 12.499], [0.018, 9.321, 23.664], [7.017, 6.515, 23.604], [7.6, 0.609, 14.62], [1.767, 5.222, 23.236], [7.016, 2.637, 22.138], [10.04, 4.218, 16.337], [3.416, 5.138, 19.726], [0.018, 2.636, 22.137], [5.267, 3.756, 21.842], [0.124, 7.763, 20.13], [4.355, 6.728, 14.864], [1.827, 2.747, 18.071], [5.27, 1.23, 21.656], [8.767, 5.221, 23.236], [0.015, 1.262, 23.608], [2.51, 0.531, 14.503], [7.071, 2.845, 18.282], [0.299, 10.338, 19.486], [0.242, 8.866, 18.951], [3.706, 4.365, 16.484], [5.141, 9.933, 17.966], [9.209, 6.332, 17.598], [5.245, 0.42, 13.182], [5.892, 5.004, 14.357], [4.896, 7.294, 11.281], [-0.03, 5.341, 19.85], [6.857, 10.174, 13.601], [1.871, 10.178, 15.83], [5.598, 4.776, 18.382], [6.948, 7.228, 19.92], [6.947, 2.73, 19.968], [1.946, 3.085, 14.707], [4.699, 5.662, 13.526], [2.926, 8.661, 15.884], [5.37, 2.238, 18.024], [6.865, 8.576, 14.217], [2.579, 1.936, 14.035], [8.515, 5.021, 16.725]]}, "run_times": ["melt and quench of 2 cells with the learned potential PET-MAD, 64 runs (166 atoms): 1,975 to 5,824 s each on 4 vCPUs (AMD EPYC, Intel Xeon).", "r²SCAN relaxation, 127 runs (166 atoms): 112 to 1,187 s each on 16 vCPUs (AMD EPYC, Intel Xeon).", "HSE06 single point, 4 runs (166 atoms): 580 to 856 s each on 16 vCPUs (AMD EPYC, Intel Xeon)."]}